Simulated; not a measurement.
{"formula": "LiBaMnS3", "space_group": "P2_1/m", "property": "band gap", "method": {"name": "HSE06, without phonons or spin–orbit coupling", "program": "dft", "known_error": "In our tests on 44 magnetic insulators of 3d metals, HSE06 missed the measured gap, mostly an edge of absorption, by 0.7 eV on average, and was usually too wide."}, "notes": ["Whether the gap is direct is judged in the zone of the magnetic cell, which is twice as large as the crystal's primitive cell and folds its bands.", "The remaining notes are on the crystal's structure and ground state.", "r²SCAN can choose the wrong magnetic order, or give one to a crystal that really has none."], "values": {"band_gap_eV": 1.19, "gap_type": "indirect", "least_direct_gap_eV": 1.29}, "structure": {"cell": {"a": 6.532, "b": 6.497, "c": 6.899, "beta": 117.03}, "sites": [["Li", "2e", 0.0373, 0.25, 0.1401], ["Ba", "2e", 0.7169, 0.25, 0.5004], ["Mn", "2e", 0.4379, 0.25, 0.9073], ["S", "2e", 0.2111, 0.25, 0.5214], ["S", "4f", 0.2908, 0.0002, 0.0556]], "relaxed_in": "r²SCAN", "starting_structure": "a calculated one from the Alexandria database"}, "ground_state": {"method": "r²SCAN", "program": "dft", "energy_above_hull_meV_per_atom": 29, "band_gap_eV": 0.6, "magnetic_order": "antiferromagnetic"}, "notes_on_the_results": {"notes": ["The remaining notes are on the crystal's structure and ground state.", "The crystal's relaxation began in space group Cmcm with 12 atoms in the primitive cell, and didn't keep that symmetry."]}, "run_times": {"this_property": ["HSE06 single point with band energies (24 atoms, 18 k-points, bands at 9 k-points, spin-polarised): 47 s on 16 vCPUs (AMD EPYC)."]}}